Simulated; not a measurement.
{"formula": "Zr4Rh3Au", "space_group": "Imm2", "property": "electric field gradients and quadrupole couplings", "method": {"name": "r²SCAN", "program": "dft", "known_error": "These runs use's own PAW data, which differ from the ground state's."}, "notes": ["The gradients are for atoms at rest. Vzz is the tensor's principal value of largest size. A coupling is the size of eQVzz/h, for the isotope's tabulated quadrupole moment Q (Stone, IAEA, INDC(NDS)-0833, 2021). A site's number counts its element's sites in the structure's order.", "Spin–orbit coupling is left out, which can move the gradients at and beside Au. In our tests it moved some heavy elements' by next to nothing, and Bi's in Bi₂Se₃ by over half."], "caution": "Some of these results are doubtful; see the notes after them.", "values": {"sites": {"Zr1": {"Vzz_1e21_V_per_m2": -1.83, "asymmetry": 0.94, "isotope": "91Zr", "quadrupole_coupling_size_MHz": 7.78, "highest_NQR_line_MHz": 2.08}, "Zr2": {"Vzz_1e21_V_per_m2": 1.55, "asymmetry": 0.17, "isotope": "91Zr", "quadrupole_coupling_size_MHz": 6.62, "highest_NQR_line_MHz": 1.97}, "Zr3": {"Vzz_1e21_V_per_m2": 2.58, "asymmetry": 0.82, "isotope": "91Zr", "quadrupole_coupling_size_MHz": 11.0, "highest_NQR_line_MHz": 2.99}, "Rh1": {"Vzz_1e21_V_per_m2": 7.56, "asymmetry": 0.43}, "Rh2": {"Vzz_1e21_V_per_m2": 5.25, "asymmetry": 0.64}, "Au": {"Vzz_1e21_V_per_m2": 25.4, "asymmetry": 0.02, "Vzz_axis": "along a", "isotope": "197Au", "quadrupole_coupling_size_MHz": 335, "highest_NQR_line_MHz": 168}}}, "structure": {"cell": {"a": 3.347, "b": 8.673, "c": 10.304}, "sites": [["Zr", "2a", 0, 0, 0], ["Zr", "2b", 0, 0.5, 0.0115], ["Zr", "4d", 0, 0.2614, 0.2896], ["Rh", "2a", 0, 0, 0.7377], ["Rh", "4d", 0, 0.2507, 0.5513], ["Au", "2b", 0, 0.5, 0.7346]], "relaxed_in": "r²SCAN", "starting_structure": "a guess, made by putting other elements into another crystal's structure, and relaxing or resizing it with learned potentials"}, "ground_state": {"method": "r²SCAN", "program": "dft", "energy_above_hull_meV_per_atom": 0, "magnetic_order": "none"}, "notes_on_the_results": {"notes": ["By Löwdin's projections in the DFT code, Au's d orbitals hold 9.50 electrons, and dxy + dx²−y² − (dxz + dyz)/2 − dz² is −0.04, with z along the axis of Vzz. These counts move charge from anions to cations, so they compare only between sites with like neighbours, and to about 0.03 electron. A positive imbalance makes Vzz more positive, but uneven p orbitals, which aren't counted, often outweigh it.", "The gradient at Au is less sure than the known error says. Those of linear gold(I) were 11 to 38% too small, and those of square-planar gold(III) up to 1.9 mm/s off, most of all where the measured one is near zero.", "At Zr1, Zr2, Zr3, Rh1 and Rh2, a coarser mesh of k-points may change the gradient by up to a quarter, or by 0.04 × 10²¹ V/m² where it is small.", "Where the asymmetry is near 1, Vzz's sign and axis say little."]}, "run_times": {"this_property": ["r²SCAN single point with electric field gradients (8 atoms, 3,000 k-points): 2.5 min on 4 vCPUs (Intel Xeon).", "r²SCAN single point with electric field gradients on a coarser k-mesh as a check (8 atoms, 1,280 k-points): 2.2 min on 4 vCPUs (Intel Xeon).", "r²SCAN single point (8 atoms, 640 k-points): 47 s on 4 vCPUs (AMD EPYC).", "Together these used 22 vCPU-minutes."]}}